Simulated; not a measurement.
{"material": "P6₃/mmc Ti₂GaN(0001) on P-6m2 WC(10-11)", "family": "joints between two conductors", "design": {"substrate": "WC", "film": "Ti2GaN", "fit": 1}, "method": "One abrupt interface between two stoichiometric slabs in vacuum, at 0 K, with the film strained to the substrate. Indices are on the axes of each space group's standard setting. Each crystal was relaxed beforehand in r²SCAN+rVV10 in VASP. The learned potential PET-MAD ranked its faces and endings, and with D3 chose the arrangement, and but for magnetic metals and some other magnets set the film's thinning and inner displacements and each slab's far face, which DFT holds as they are. r²SCAN+rVV10 in our DFT code (PAW, 480 eV, dipole correction) relaxed up to 6 Å on each side of the interface, and the same atoms of each slab alone, for up to three pairs of endings. The values are those of the pair with the highest work of separation less the cost of its two cuts, which is the potential's less what the bare slabs gain in DFT.", "check_against_measurements": {"summary": "The works were compared with published values for 30 pairs. The 6 pairs of solid elements, whose values rest on estimated surface energies, were 0.27 J/m² off (root mean square), but the 24 of a metal on a carbide, nitride or boride, mostly measured as liquid drops and then raised by 28% (the median by which the solid metals' calculated surface energies exceed their liquids' measured surface tensions), were 1.3 J/m² too high on average, and their differences hardly beat predicting none (1.15 against 1.26 J/m²). The work functions of 41 faces, nearly all of elements, were 0.31 eV off, and 0.11 eV too low on average. Works between other compounds, and the distance, are unchecked. About a fifth of the library was added after this comparison: most of its magnets, ordered alloys and semimetals, every crystal of over 24 atoms, and those with Pr, Nd or a noble gas.", "properties": {"work of separation": {"bar": "missed, with an error in a change of 1.18 J/m², against a bar of 0.45 and 1.44 for predicting no change", "least_change_taken_as_resolved": "1.45 J/m²"}, "contact potential": {"bar": "missed, with an error in a change of 0.41 eV, against a bar of 0.30 and 0.82 for predicting no change", "least_change_taken_as_resolved": "0.45 eV"}}}, "warnings": ["Nothing tests how far the two crystals would react in time, or whether this interface could be grown. Other faces, endings or oxygen contents can give very different values."], "substrate": {"formula": "WC", "space_group": "P-6m2", "lattice_lengths_A": [2.905, 2.905, 2.833], "face": "(10-11)", "cells_in_the_ending": 1, "outer_planes_before_relaxing": "W, C at 0.3 Å, W at 1.9 Å, C at 2.2 Å", "on_the_relaxed_bare_face": "each element's outermost atom lies at a depth of 0.0 Å for W and 0.2 Å for C", "bare_work_function_eV": 4.21}, "film": {"formula": "Ti2GaN", "space_group": "P6_3/mmc", "lattice_lengths_A": [2.993, 2.993, 13.243], "face": "(0001)", "cells_in_the_ending": 1, "outer_planes_before_relaxing": "Ti, N at 1.2 Å, Ti at 2.3 Å", "on_the_relaxed_bare_face": "each element's outermost atom lies at a depth of 0.0 Å for Ti, 1.2 Å for N and 4.5 Å for Ga", "note": "The lattice lengths are the unstrained crystal's, and the bare levels the strained film's.", "bare_work_function_eV": 4.89}, "fit": "6 cells of Ti₂GaN(0001) on 4 of WC(10-11), with [11-20] along [1-210], in 44.0 Å² and 104 atoms; the film is strained by −2.6% and −2.9% in the plane and +1.6% along its normal", "values": {"work_of_separation_J_per_m2": 5.1, "shortest_distance_across_A": 2.32, "contact_potential_eV": 0.67}, "standard_errors": {}, "definitions": {"work_of_separation_J_per_m2": "The energy to part the interface into two relaxed slabs, with the film still strained.", "shortest_distance_across_A": "The shortest distance between an atom of the substrate and one of the film.", "contact_potential_eV": "The film's work function less the substrate's, on the bare faces that join."}, "search": ["the learned potential PET-MAD, with D3's dispersion, relaxed 32 placings of 2 pairs of endings, and has a work of separation of 5.89 J/m² for this one", "WC ends, before relaxing and in one cell of its face, in W, C at 0.3 Å, W at 1.9 Å, C at 2.2 Å", "Ti₂GaN ends, before relaxing and in one cell of its face, in Ti, N at 1.2 Å, Ti at 2.3 Å"], "other_endings": [], "bonding": "shortest distance across 2.32 Å (Ti–C, the film's atom first); contacts within 1.17 times their covalent radii and 0.7 Å of both atoms' shortest: Ti–C 9.1 per nm² at 2.32–2.63 Å, Ti–W 22.7 per nm² at 2.57–3.31 Å", "structure": {"cell_A": [[2.905, 0.0, 0.0], [0.0, 15.155, 0.0], [0.0, 0.0, 38.4]], "symbols": "C W C W C W C W C W C W C W C W C W C W C W C W C W C W C W C W C W C W C W C W C W C W C W C W C W C W C W C W Ga Ti N Ti Ga Ti N Ti Ga Ti N Ti Ga Ti N Ti Ga Ti N Ti Ga Ti N Ti Ga Ti N Ti Ga Ti N Ti Ga Ti N Ti Ga Ti N Ti Ga Ti N Ti Ga Ti N Ti", "substrate_atoms": 56, "positions_from_the_learned_potential_A": [[2.9, 10.52, 6.7], [1.45, 8.97, 6.99], [2.9, 8.44, 8.54], [2.9, 10.6, 8.83], [1.45, 10.09, 10.44], [0.0, 8.48, 10.74], [1.45, 7.97, 12.32], [1.45, 10.14, 12.63], [2.9, 9.63, 14.22], [1.44, 8.02, 14.53], [1.48, 11.29, 16.05], [0.01, 9.67, 16.45], [1.42, 9.19, 18.12], [2.77, 7.52, 18.27], [1.45, 14.31, 6.7], [0.0, 12.76, 6.99], [1.45, 12.22, 8.54], [1.45, 14.39, 8.83], [2.9, 13.88, 10.44], [1.45, 12.27, 10.74], [2.9, 11.76, 12.32], [2.9, 13.93, 12.63], [1.47, 13.43, 14.21], [0.02, 11.8, 14.52], [0.03, 15.09, 16.08], [1.52, 13.47, 16.42], [0.1, 12.97, 18.02], [1.52, 11.35, 18.21], [2.9, 2.94, 6.7], [1.45, 1.4, 6.99], [2.9, 0.86, 8.54], [2.9, 3.02, 8.83], [1.45, 2.51, 10.44], [0.0, 0.9, 10.74], [1.45, 0.39, 12.32], [1.45, 2.57, 12.63], [2.9, 2.06, 14.22], [1.46, 0.44, 14.53], [1.42, 3.71, 16.05], [2.9, 2.09, 16.45], [1.48, 1.61, 18.11], [0.14, 15.1, 18.27], [1.45, 6.73, 6.7], [0.0, 5.19, 6.99], [1.45, 4.65, 8.54], [1.45, 6.81, 8.83], [2.9, 6.3, 10.44], [1.45, 4.69, 10.74], [2.9, 4.18, 12.32], [2.9, 6.35, 12.63], [1.44, 5.85, 14.21], [2.89, 4.23, 14.52], [2.87, 7.52, 16.08], [1.39, 5.89, 16.42], [2.81, 5.4, 18.02], [1.39, 3.78, 18.21], [0.74, 9.34, 31.7], [2.19, 10.18, 29.52], [0.73, 11.02, 28.34], [0.73, 9.34, 27.15], [2.18, 10.18, 25.0], [0.79, 9.36, 22.86], [0.73, 11.01, 21.62], [2.24, 10.12, 20.43], [2.19, 6.81, 31.7], [0.74, 7.65, 29.52], [2.19, 8.5, 28.34], [2.19, 6.81, 27.15], [0.73, 7.66, 25.0], [2.28, 6.78, 22.85], [2.3, 8.5, 21.76], [0.92, 7.66, 20.61], [0.74, 4.29, 31.7], [2.19, 5.13, 29.52], [0.73, 5.97, 28.34], [0.73, 4.29, 27.15], [2.18, 5.13, 25.0], [0.76, 4.29, 22.78], [0.85, 5.95, 21.62], [2.37, 5.14, 20.31], [2.19, 1.76, 31.7], [0.74, 2.6, 29.52], [2.19, 3.44, 28.34], [2.19, 1.76, 27.15], [0.73, 2.6, 25.0], [2.12, 1.78, 22.86], [2.18, 3.44, 21.62], [0.68, 2.55, 20.43], [0.74, 14.39, 31.7], [2.19, 0.08, 29.52], [0.73, 0.92, 28.34], [0.73, 14.39, 27.15], [2.18, 0.08, 25.0], [0.64, 14.36, 22.85], [0.62, 0.93, 21.76], [2.0, 0.09, 20.61], [2.19, 11.86, 31.7], [0.74, 12.7, 29.52], [2.19, 13.55, 28.34], [2.19, 11.86, 27.15], [0.73, 12.71, 25.0], [2.16, 11.86, 22.78], [2.07, 13.53, 21.62], [0.55, 12.72, 20.31]], "relaxed_positions_A": [[2.9, 10.52, 6.7], [1.45, 8.97, 6.99], [2.9, 8.44, 8.54], [2.9, 10.6, 8.83], [1.45, 10.09, 10.44], [0.0, 8.48, 10.74], [1.45, 7.97, 12.32], [1.45, 10.14, 12.63], [2.9, 9.64, 14.21], [1.44, 8.03, 14.51], [1.46, 11.29, 16.05], [-0.02, 9.69, 16.43], [1.39, 9.2, 18.17], [2.76, 7.54, 18.24], [1.45, 14.31, 6.7], [0.0, 12.76, 6.99], [1.45, 12.22, 8.54], [1.45, 14.39, 8.83], [2.9, 13.88, 10.44], [1.45, 12.27, 10.74], [2.9, 11.76, 12.32], [2.9, 13.93, 12.63], [1.46, 13.43, 14.2], [0.01, 11.81, 14.51], [0.04, 15.11, 16.08], [1.51, 13.49, 16.39], [0.09, 12.99, 18.01], [1.51, 11.39, 18.18], [2.9, 2.94, 6.7], [1.45, 1.4, 6.99], [2.9, 0.86, 8.54], [2.9, 3.02, 8.83], [1.45, 2.51, 10.44], [0.0, 0.9, 10.74], [1.45, 0.39, 12.32], [1.45, 2.57, 12.63], [2.91, 2.06, 14.21], [1.47, 0.45, 14.51], [1.45, 3.72, 16.05], [2.92, 2.11, 16.43], [1.52, 1.62, 18.17], [0.15, 15.12, 18.24], [1.45, 6.73, 6.7], [0.0, 5.19, 6.99], [1.45, 4.65, 8.54], [1.45, 6.81, 8.83], [2.9, 6.3, 10.44], [1.45, 4.69, 10.74], [2.9, 4.18, 12.32], [2.9, 6.35, 12.63], [1.44, 5.85, 14.2], [2.9, 4.23, 14.51], [2.87, 7.53, 16.08], [1.39, 5.91, 16.39], [2.82, 5.41, 18.01], [1.4, 3.81, 18.18], [0.74, 9.46, 31.7], [2.18, 10.3, 29.52], [0.73, 11.15, 28.34], [0.73, 9.46, 27.15], [2.18, 10.31, 24.99], [0.81, 9.49, 22.84], [0.75, 11.15, 21.6], [2.27, 10.24, 20.42], [2.19, 6.94, 31.7], [0.73, 7.78, 29.52], [2.18, 8.62, 28.34], [2.18, 6.94, 27.15], [0.73, 7.78, 24.99], [2.29, 6.9, 22.82], [2.32, 8.61, 21.74], [0.96, 7.81, 20.54], [0.74, 4.41, 31.7], [2.18, 5.25, 29.52], [0.73, 6.1, 28.34], [0.73, 4.41, 27.15], [2.18, 5.26, 24.99], [0.74, 4.41, 22.76], [0.86, 6.09, 21.58], [2.35, 5.29, 20.27], [2.19, 1.89, 31.7], [0.73, 2.73, 29.52], [2.18, 3.57, 28.34], [2.18, 1.89, 27.15], [0.73, 2.73, 24.99], [2.1, 1.91, 22.84], [2.16, 3.57, 21.6], [0.64, 2.66, 20.42], [0.74, 14.52, 31.7], [2.18, 0.2, 29.52], [0.73, 1.04, 28.34], [0.73, 14.52, 27.15], [2.18, 0.2, 24.99], [0.62, 14.48, 22.82], [0.58, 1.04, 21.74], [1.95, 0.23, 20.54], [2.19, 11.99, 31.7], [0.73, 12.83, 29.52], [2.18, 13.67, 28.34], [2.18, 11.99, 27.15], [0.73, 12.83, 24.99], [2.16, 11.99, 22.76], [2.05, 13.66, 21.58], [0.56, 12.86, 20.27]], "largest_force_eV_per_A": 0.025}, "run_times": ["structure search with the learned potential PET-MAD and D3 (104 atoms): 116 s on 16 vCPUs (AMD EPYC).", "r²SCAN+rVV10 relaxation of a slab in our DFT code, 3 runs (48 to 104 atoms): 70 to 281 s each on 16 vCPUs (AMD EPYC).", "r²SCAN+rVV10 single point of a slab in our DFT code, 3 runs (48 to 104 atoms): 35 to 133 s each on 16 vCPUs (AMD EPYC)."]}